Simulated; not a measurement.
{"formula": "Ba2CdBr6", "space_group": "P2_1/c", "property": "orbital make-up of the electronic states", "method": {"name": "r²SCAN+rVV10, with Löwdin's projections of the states", "program": "our DFT code", "known_error": "In our tests on 61 crystals, our DFT code and VASP agreed within 0.05 eV on a centre and 1 point on a share nine times in ten, but another choice of orbitals often changes a share by 10 to 60% of itself, and typically moves a centre by 0.1 eV, or by 0.3 for an early metal's d and 0.7 for a metal's p."}, "notes": ["Our DFT code projects the states on free atoms' orbitals, made orthogonal by Löwdin's method, and our own script averages over energy, so counts and shares are approximate.", "A shell's centre is the mean energy of the middle 80% of its filled states, over all its element's atoms, and its marks are the means around their 10% and 90% points. Its count includes its share of the bonds, so a formally empty shell has one too.", "In our tests against measurement (in arXiv:1505.05245 and arXiv:2007.11150), r²SCAN put the d states of Zn and Cd 1.6 to 3.2 eV too high.", "Energies are from the valence-band top, and states are counted down to −17 eV. A shell may have gaps between its marks, so its centre is a mean and needn't be a level. Weight in a distant band can pull a mark far out, and the centre too.", "The shares of the highest filled and the lowest empty state are means over any states that are degenerate with them. Those within 0.3 eV can differ, since a flatter band nearby can outweigh that state.", "The empty d shell of Ba is projected on for the shares, and not for the counts.", "The d shell of Ba is wide enough to take in part of the neighbours' states, so its weight in the filled states can be too high.", "These states are calculated without spin–orbit coupling, which would split Ba 5p and Br 4p.", "The remaining notes are on the crystal's structure and ground state.", "The gap of a halide in r²SCAN+rVV10 is typically 25 to 35% too narrow, by our tests."], "caution": "Some of these results are doubtful; see the notes after them.", "values": {"filled_shells": {"Ba 5p": {"electrons_per_atom": 6.0, "centre_eV": -11.32, "lower_mark_eV": -11.7, "upper_mark_eV": -11.1}, "Cd 4d": {"electrons_per_atom": 10.0, "centre_eV": -7.01, "lower_mark_eV": -7.1, "upper_mark_eV": -6.9}, "Br 4p": {"electrons_per_atom": 5.7, "centre_eV": -1.26, "lower_mark_eV": -2.6, "upper_mark_eV": -0.3}}, "shares_within_0.3_eV_of_the_valence_band_top_percent": {"Br 4p": 96, "Cd 4d": 2, "Ba 5d": 1, "the rest": 1}, "shares_within_0.3_eV_of_the_conduction_band_bottom_percent": {"Br 4p": 22, "Ba 5d": 5, "the rest": 74}, "shares_of_the_highest_filled_state_percent": {"Br 4p": 96, "Cd 4d": 2, "Ba 5d": 1}, "shares_of_the_lowest_empty_state_percent": {"Br 4p": 18, "Ba 5d": 2, "the rest": 80}}, "structure": {"cell": {"a": 6.917, "b": 8.416, "c": 12.11, "beta": 123.46}, "sites": [["Ba", "4e", 0.2902, 0.1101, 0.7428], ["Cd", "2a", 0, 0, 0], ["Br", "4e", 0.1616, 0.0218, 0.2604], ["Br", "4e", 0.2097, 0.696, 0.0512], ["Br", "4e", 0.3875, 0.1686, 0.0509]], "relaxed_in": "r²SCAN+rVV10", "starting_structure": "a calculated one from the Alexandria database"}, "ground_state": {"method": "r²SCAN+rVV10", "program": "our DFT code", "energy_above_hull_meV_per_atom": 10, "magnetic_order": "none"}, "notes_on_the_results": {"notes": ["The highest energy at which Ba 5p holds most of the states is −11.02 eV, and the next band begins 3.90 eV above that.", "The rest of the states lies in shells that aren't named, such as most elements' outer s, or in no orbital, as between the atoms. At the conduction-band bottom it is so large that the named shells are a poor description. Most metals' empty p shells aren't projected on, so their neighbours' counts and shares take in part of that weight."]}, "run_times": {"this_property": ["Our DFT code, r²SCAN+rVV10 single point with density of states, 2 runs (18 atoms, 36 k-points, 336-point k-mesh for the density of states): 70 to 86 s each on 16 vCPUs (Intel Xeon).", "Of these, the runs added for the analysis of the shells (methods run: r²SCAN+rVV10) used 19 vCPU-minutes.", "Of these, the runs added for the analysis of the band edges (methods run: r²SCAN+rVV10) used 23 vCPU-minutes.", "A calculation may also rest on runs that weren't added for it."]}}